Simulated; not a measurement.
{"formula": "Ca3Pd2Pt7", "space_group": "R-3m", "property": "Bader charges", "method": {"name": "r²SCAN, with Bader's analysis of the density", "program": "our DFT code", "known_error": "In our tests on over 100 crystals, our DFT code's and VASP's mean charges of an element differed by 0.01 e in the median, and by about 0.3 e at most, in perchlorates, where our DFT code's match a calculation with all the electrons."}, "notes": ["Sites are numbered by element in the order of the structure's list, and are given only where an element's atoms differ by 0.05 e or more.", "A Bader charge is not an oxidation state: in a salt it's usually smaller, and in an alloy it also counts how the atoms share the space.", "Our own script averages the atoms' charges, and gives any maximum of the density on a bond between two like atoms of a non-metal or metalloid to those atoms.", "Electrons between the atoms, as in an electride, count as an atom's unless the density has a maximum there.", "The values leave out spin–orbit coupling."], "values": {"mean_charges_e": {"Ca": 1.45, "Pd": -0.21, "Pt": -0.56}, "charges_of_unlike_sites_e": {"Ca1": 1.49, "Ca2": 1.43}, "mean_basin_volumes_Å3": {"Ca": 12.9, "Pd": 17.7, "Pt": 20.8}}, "structure": {"cell": {"a": 5.361, "c": 26.479}, "sites": [["Ca", "3a", 0, 0, 0], ["Ca", "6c", 0, 0, 0.1408], ["Pd", "6c", 0, 0, 0.3322], ["Pt", "3b", 0, 0, 0.5], ["Pt", "18h", 0.1651, 0.8349, 0.2484]], "relaxed_in": "r²SCAN", "starting_structure": "a calculated one from the Open Quantum Materials Database"}, "ground_state": {"method": "r²SCAN", "program": "our DFT code", "energy_above_hull_meV_per_atom": 0, "magnetic_order": "none"}, "run_times": {"this_property": ["Our DFT code, r²SCAN single point with Bader charges (12 atoms, 500 k-points): 35 s on 4 vCPUs (AMD EPYC)."]}}